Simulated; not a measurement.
{"formula": "CaNiIn2", "space_group": "Cmcm", "property": "electron–phonon coupling and superconductivity", "method": {"name": "Harmonic phonons and their coupling to the electrons by linear response in r²SCAN, without spin–orbit coupling, and then the isotropic Eliashberg equations, with an assumed μ* of 0.13, the conventional value (arXiv:cond-mat/9604124), which we take at the phonons' root mean square energy", "program": "dft", "known_error": "In our tests on 39 superconductors it gave 0.3 to 5.5 times the measured transition temperature, and typically 1.3 times, on 20 its λ was typically 1.5 times the value inferred from experiment, and a few metals that hardly superconduct, or don't, got transitions of up to 12 K."}, "notes": ["The mesh of phonons stands for a supercell 13 Å wide. The electrons' smearing of 0.4 eV, with which the phonons were calculated, can hide a weak charge-density wave. For the sums over the Fermi surface, the phonons and their coupling were interpolated onto a much denser mesh.", "With an eighth of the points on the mesh for the Fermi surface, λ comes out within 1%. The full mesh's density of states is within 3% of the converged one. The phonons' own mesh wasn't refined. At q = (0, 0, 0.5), q = (0, 1, 0.5) and q = (0.5, 0.5, 0) in the reciprocal axes of the cell that is given, where a distortion would double the primitive cell, the phonons are merely interpolated, so an instability there could be missed.", "A transition temperature of zero means that none was found down to 0.1 K."], "structure": {"cell": {"a": 4.315, "b": 10.465, "c": 7.549}, "sites": [["Ca", "4c", 0, 0.0599, 0.25], ["Ni", "4c", 0, 0.7817, 0.25], ["In", "8f", 0, 0.3484, 0.0528]], "relaxed_in": "r²SCAN", "starting_structure": "a calculated one from the Materials Project"}, "values": {"electron_phonon_coupling_lambda": 0.28, "lambda_by_the_element_that_moves": {"Ca": 0.05, "Ni": 0.06, "In": 0.17}, "three_lowest_branches_share_of_lambda_percent": 26, "most_strongly_coupled_share_of_the_zone_that_gives_half_of_lambda_percent": 45, "superconducting_temperature_K": 0.0, "superconducting_temperature_at_other_mu_star_K": {"0.10": 0, "0.16": 0}, "superconducting_temperature_anisotropic_K": 0.0, "sommerfeld_coefficient_with_phonon_enhancement_mJ_per_K2_per_mol_of_formula_units": 5.5, "states_of_both_spins_at_fermi_level_per_eV_per_atom": 0.46, "plasma_energy_eV": 4.6, "root_mean_square_fermi_speed_1e6_m_per_s": 0.62, "coupling_weighted_logarithmic_mean_phonon_energy_meV": 12, "coupling_weighted_root_mean_square_phonon_energy_meV": 15, "lambda_times_mean_square_phonon_energy_meV2": 60, "phonon_energy_below_which_half_of_lambda_lies_meV": 13, "highest_phonon_energy_meV": 25}, "ground_state": {"method": "r²SCAN", "program": "dft", "energy_above_hull_meV_per_atom": 2, "magnetic_order": "none"}, "run_times": {"this_property": ["r²SCAN single point, 2 runs (8 atoms): 16 s (72 k-points) and 24 s (540 k-points) on 4 vCPUs.", "r²SCAN relaxation, 2 runs (8 atoms, 5 steps): 26 s (540 k-points) and 50 s (240 k-points) on 4 vCPUs.", "r²SCAN DFPT electron–phonon coupling with its ground state, Boltzmann resistivity and Eliashberg equations (8 atoms, 324 k-points, 12-point q-mesh, 6,144-point fine k- and q-mesh): 71 min on 60 vCPUs (Intel Xeon).", "Together these used 71 vCPU-hours."]}}